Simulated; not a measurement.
{"formula": "Hg3VS2F6", "space_group": "C2/m", "property": "lattice thermal conductivity", "of": {"temperature_K": 300}, "method": {"name": "the phonons' Boltzmann equation with three-phonon, four-phonon and isotope scattering but none by spins, and wave-like tunnelling between branches, on forces from r²SCAN+U+rVV10", "program": "The DFT code, phono3py 4.13 and FourPhonon 1.3, with our own scripts for the force constants", "known_error": "In our test of r²SCAN+rVV10 near 300 K on 14 crystals of layers or chains, and none of molecules, it was typically a factor of 1.4 from the measured value, and mostly too high. None of those was a metal or a magnet, or held hydrogen."}, "notes": ["The crystal is taken as perfectly ordered, and any mixing of its elements on one kind of site, as in a solid solution, would usually lower the conductivity, and greatly if their masses differ widely.", "The conductivity is a mean over directions, for the perfect lattice as it is at 0 K, whether or not that survives to this temperature.", "The force constants were fitted to the forces in 118 randomly displaced supercells, with Born charges found by perturbation theory with PBEsol+U, on the crystal as relaxed in that, with a U of 2.4 eV on V.", "Across weak bonds the value is the least sure: in three layered crystals, other random supercells moved it by 11 to 24%, and the ratio of the best direction to the worst by up to 37%.", "The forces are those of the ferromagnetic state that was calculated, at 0 K. Heat that the spins carry is left out, and so is their scattering of phonons. That scattering would lower the lattice's part, above all where the spins are disordered. In our test at 300 K, MnF₂, MnO and MnTe, and NiO and Fe₂O₃ with a U, came out at 0.7 to 1.4 times their measured conductivities, but Cr₂O₃ at 3.4 times.", "The strongest bonds set the cubic forces' share, which says little of a loosely held atom.", "The carriers' medians are weighted by the heat that each mode carries, and that of the free path needn't be the product of the other two. These medians follow whichever modes still carry the heat, so more scattering can raise them.", "The carriers' speed along a direction is only its part that way, and the figures that name no direction are of the mean.", "Branches are counted from the lowest at each wavevector.", "The phonons' mesh has 770 wavevectors, and a listed mode's share of the heat is that of all its equivalent wavevectors together. The modes nearest Γ also stand for the longer waves that the mesh misses, so their shares, and those of the lowest frequencies, depend on the mesh. The four-phonon rates are sampled at random, so the lifetime and share of a mode that is scattered mostly that way can be far off.", "Tunnelling between branches is in the conductivity, and is left out of the shares of the heat and of the medians.", "An element's sites are numbered in the order in which the structure lists them.", "The heat capacity and the diffusivity too are the vibrations' alone.", "Wavevectors q are in the reciprocal axes of the conventional cell.", "The values leave out spin–orbit coupling.", "The remaining notes are on the crystal's structure and ground state.", "In our tests on five chlorides and bromides, the gap in r²SCAN with a U was up to 1.5 eV too narrow. We have tested no fluoride, whose gap may be several eV too narrow.", "r²SCAN+U+rVV10 can choose the wrong magnetic order, or give one to a crystal that really has none.", "A U can give moments to a compound with one d electron that really has none, as it does the metal SrVO₃, and VO₂, whose ions really pair.", "With a U, an order of the d orbitals can distort a crystal far more than it really does."], "caution": "Some of these results are doubtful; see the notes after them.", "values": {"conductivity_W_per_m_K": 1.1, "conductivity_by_axis_W_per_m_K": {"a": 0.98, "b": 1.4, "c": 0.81}, "principal_conductivities_W_per_m_K": [0.66, 1.4, 1.4], "isotopically_pure_conductivity_W_per_m_K": 1.1, "conductivity_in_100_nm_grains_W_per_m_K": 0.94, "conductivity_by_axis_within_one_100_nm_grain_W_per_m_K": {"a": 0.8, "b": 1.1, "c": 0.7}, "frequency_below_which_heat_is_carried_in_100_nm_grains_cm-1": {"50%": 34, "90%": 190}, "percent_of_heat_by_the_lowest_three_branches_in_100_nm_grains": 52, "lattice_thermal_diffusivity_mm2_per_s": 0.54, "isochoric_heat_capacity_MJ_per_m3_K": 2.11, "heat_carriers": {"median_free_path_nm": 9.9, "median_speed_km_per_s": 1.4, "median_lifetime_ps": 7.9, "percent_of_heat_capacity_that_carries_half_the_heat": 1.1}, "heat_carriers_along_the_best_direction": {"median_speed_km_per_s": 1.3, "median_lifetime_ps": 8.6, "percent_of_heat_capacity_that_carries_half_the_heat": 0.43}, "heat_carriers_along_the_worst_direction": {"median_speed_km_per_s": 0.85, "median_lifetime_ps": 9.3, "percent_of_heat_capacity_that_carries_half_the_heat": 0.65}, "frequency_below_which_heat_is_carried_cm-1": {"50%": 30, "90%": 109}, "percent_of_heat_by_frequency_cm-1": {"0 to 50": 68, "50 to 100": 20, "100 to 150": 4, "150 to 200": 0, "200 to 250": 1, "250 to 300": 2, "over 300": 5}, "percent_of_heat_by_branch": {"1": 18, "2": 22, "3": 21, "4": 2, "5": 5, "6": 5, "7 to 36": 26}, "modes_that_carry_the_most_heat": [{"branch": 3, "at": "q = (0, 1/7, 0)", "equivalent_wavevectors": 2, "frequency_cm-1": 25, "speed_km_per_s": 3.7, "lifetime_ps": 23, "percent_of_heat": 3.4}, {"branch": 3, "at": "q = (1/5, 0, 0)", "equivalent_wavevectors": 2, "frequency_cm-1": 20, "speed_km_per_s": 3.5, "lifetime_ps": 29, "percent_of_heat": 3.1}, {"branch": 3, "at": "q = (0, 1/7, 1/11)", "equivalent_wavevectors": 4, "frequency_cm-1": 30, "speed_km_per_s": 3.2, "lifetime_ps": 12, "percent_of_heat": 2.2}, {"branch": 3, "at": "q = (1/5, 1/7, −1/11)", "equivalent_wavevectors": 4, "frequency_cm-1": 28, "speed_km_per_s": 3.0, "lifetime_ps": 14, "percent_of_heat": 2.1}, {"branch": 3, "at": "q = (1/5, 1/7, 0)", "equivalent_wavevectors": 4, "frequency_cm-1": 31, "speed_km_per_s": 3.5, "lifetime_ps": 10.0, "percent_of_heat": 2.1}, {"branch": 2, "at": "q = (0, 1/7, 0)", "equivalent_wavevectors": 2, "frequency_cm-1": 12, "speed_km_per_s": 1.8, "lifetime_ps": 58, "percent_of_heat": 2.1}, {"branch": 2, "at": "q = (1/5, 1/7, 0)", "equivalent_wavevectors": 4, "frequency_cm-1": 16, "speed_km_per_s": 1.8, "lifetime_ps": 33, "percent_of_heat": 1.8}, {"branch": 3, "at": "q = (0, 0, 1/11)", "equivalent_wavevectors": 2, "frequency_cm-1": 17, "speed_km_per_s": 2.7, "lifetime_ps": 24, "percent_of_heat": 1.8}], "heat_capacity_weighted_anharmonic_linewidth_percent_of_frequency": 7.1, "cubic_forces_at_classical_thermal_displacements_percent_of_harmonic": 19, "four_phonon_percent_of_heat_carrying_phonons_scattering": 24, "tunnelling_percent_of_conductivity": 17}, "structure": {"cell": {"a": 12.668, "b": 7.447, "c": 4.634, "beta": 110.16}, "sites": [["Hg", "2a", 0, 0, 0], ["Hg", "4f", 0.25, 0.25, 0.5], ["V", "2b", 0, 0.5, 0], ["S", "4i", 0.1364, 0, 0.5131], ["F", "4i", 0.4136, 0, 0.6006], ["F", "8j", 0.0937, 0.3184, 0.9389]], "relaxed_in": "r²SCAN+U+rVV10 (U = 1 eV on V)", "starting_structure": "a calculated one, made by putting other elements into a structure from the Materials Project or the Crystallography Open Database and relaxing it with the learned potential PET-OMat"}, "ground_state": {"method": "r²SCAN+U+rVV10", "program": "dft", "energy_above_hull_meV_per_atom": 0, "magnetic_order": "ferromagnetic", "kind_of_order_is_decided_in_this_method": false}, "notes_on_the_results": {"notes": ["Those differ slightly, which adds to the error of any difference between the runs, and can by itself fail a check.", "The direction of the lowest principal value lies 28° from c.", "The conductivity would be 29% higher without four-phonon scattering, and unchanged in the relaxation-time approximation.", "Our own correction for the longest sound waves, which phono3py's mesh samples poorly, gives 11% of the conductivity.", "The grains' walls are taken to scatter every phonon. The conductivity in grains includes 0.19 W/(m K) of tunnelling, which was calculated again with the walls' scattering added to the modes' widths. The values by axis within one grain include tunnelling.", "Tunnelling isn't calculated again for the mean values without four-phonon scattering and with one isotope of each element, but is held at 0.19 W/(m K).", "By the fitted force constants, the lowest optical mode at Γ is 35 cm⁻¹, moving the atoms mostly along c, with 64% of its kinetic energy on Hg (45% on Hg2 and 19% on Hg1), 21% on F (16% on F2) and 13% on V; and the lowest mode of the waves that double the cell, at the zone-boundary point q = (1, 0, 0), is 13 cm⁻¹, moving the atoms mostly along c, with 61% of its kinetic energy on Hg (61% on Hg1), 19% on F (15% on F2) and 11% on V. Under 40 cm⁻¹ the fit can be off by tens of cm⁻¹, and can hide a weak instability. A mode can be low because its atoms are heavy, so these shares needn't show which atom is held most loosely.", "At 300 K its phonons are strongly damped. Heat then also shifts their frequencies, which is left out, and can change the value by a third or more.", "In its harmonic spectrum, by frozen waves, a mode at Γ or on the zone's boundary is too soft, beside the calculation's noise, to be sure of its frequency or that it's real.", "The remaining notes are on the crystal's structure and ground state.", "The crystal's relaxation moved far from the starting structure.", "The crystal's relaxation began in space group R-3m with 12 atoms in the primitive cell, and didn't keep that symmetry.", "The magnetic order is undecided, since the lowest states are too close to rank with confidence."]}, "run_times": {"this_property": ["Drawing of randomly displaced supercells: 2 s on 4 vCPUs (AMD EPYC).", "r²SCAN+U+rVV10 single point, 121 runs (spin-polarised): from 24 s (48 atoms, 2×2×2 k-mesh) to 6.2 min (60 atoms, 2×2×2 k-mesh) on 16 vCPUs, summing to 3.0 h.", "r²SCAN+U+rVV10 single point (36 atoms, 12 k-points, spin-polarised): 3.2 min on 16 vCPUs (Intel Xeon).", "PBEsol+U single point, 4 runs (12 atoms, spin-polarised): from 5 s (24 k-points, light settings) to 12 s (45 k-points) on 4 vCPUs (Intel Xeon), summing to 31 s.", "PBEsol+U search for the lowest filling of the orbitals, 2 runs (12 atoms, 12 k-points, spin-polarised, light settings): 9 to 73 s each on 4 vCPUs (Intel Xeon).", "PBEsol+U relaxation (12 atoms, 45 k-points, spin-polarised, 9 steps): 28 s on 4 vCPUs (Intel Xeon).", "PBEsol+U relaxation, 2 runs (12 atoms, spin-polarised, 2 steps): 13 s (45 k-points) and 21 s (192 k-points) on 16 vCPUs (Intel Xeon).", "PBEsol+U single point with band energies, 3 runs (12 atoms, 192 k-points, spin-polarised): from 19 s (bands at 98 k-points) to 21 s (bands at 15 k-points) on 16 vCPUs (Intel Xeon), summing to 61 s.", "PBEsol+U DFPT permittivity and Born charges with their ground state (12 atoms, 120 k-points, further k-points of its own for the field's response, spin-polarised): 2.5 min on 16 vCPUs (Intel Xeon).", "phono3py and FourPhonon, phonon Boltzmann transport with three-phonon scattering and randomly sampled four-phonon processes, after a fit of force constants to given forces (12 atoms, 770 three-phonon q-points): 5.7 min on 16 vCPUs (AMD EPYC).", "Together these used 52 vCPU-hours."]}}